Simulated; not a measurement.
{"material": "amorphous SiO₂/largely crystalline HfO₂ with an oxide layer of 75% Mo and 25% V", "family": "dipole layers between amorphous silica and largely crystalline hafnia", "design": {"dopant": "V", "codopant": "Mo", "share": 75}, "added_cations_1e14_per_cm2": {"Mo": 5.44, "V": 1.81}, "method": "Learned potentials made this structure. NEP89 quenched the two films, and PET-MAD relaxed them, and then, with every mass set to 25 u, melted the middle of the stack at 5000 K, held it at 3200 K for 4.5 ps, cooled it to 1400 K in 9 ps and then to 100 K, and relaxed it. r²SCAN at 500 eV (PAW, Γ point, dipole correction) then relaxed it for up to 12 steps, towards 0.12 eV/Å. Atoms tagged 0 stayed where the potentials put them, and those tagged 2 moved as one body. The undoped stacks' and crystalline oxides' values were calculated beforehand in the DFT code, with the same PAW files. A threshold shift is the vacuum step of a blank, which is the same stack with a layer of HfO₂, less this stack's.", "check_against_measurements": "This method missed its check: for six elements, differences between mean shifts were 0.32 V off, where 0.25 was allowed and predicting no change gives 0.44. That supports a large change's direction, and not its size. The other quantities are unchecked. No measured shift was compared for Mo. No measured shift was compared for V.", "limits": "There is no silicon channel, gate metal or fixed charge, and the layer was put at the interface by hand. The potentials have no explicit long-range electrostatics. PET-MAD's energies favour large dipoles more than r²SCAN's do, so it probably exaggerates differences between layers. The slab's free faces can set its gap. The melt's height is fixed by an assumed volume for each oxide, which the added thickness mostly repeats.", "note": "This is one small glass. Its step scatters from glass to glass by 0.6 to 1.2 V, depending on the layer, so only the mean of many is a prediction. A state's shares are as the DFT code divides it among the atoms, and another division would give other shares.", "zero_of_the_shifts": "The blank only adds HfO₂ to HfO₂, which should shift nothing, yet its vacuum step lies 0.26 ± 0.05 V from that of the stack with no layer, for an unknown cause. So the zero of these shifts is unsure by about that much, and those from the blank were mostly more negative than the measured ones. This layer's mean shift is negative from the blank and positive from the stack with no layer, so the calculation doesn't show which way it moves a threshold.", "threshold_shift_of_all_cells_V": {"mean": -0.216, "standard_error": 0.086, "cells": 121, "mean_from_the_stack_with_no_layer": 0.033}, "r2SCAN": {"vacuum_step_hafnia_less_silica_eV": -0.84, "slab_gap_eV": 2.192, "highest_filled_state_shares": {"Si": 0.0, "O": 0.95, "Hf": 0.04, "Mo": 0.0, "V": 0.0}, "lowest_empty_state_shares": {"Si": 0.02, "O": 0.35, "Hf": 0.0, "Mo": 0.54, "V": 0.09}, "threshold_shift_V": -0.533, "largest_force_left_eV_per_angstrom": 0.107, "dopants": {"Mo": {"effective_coordination_number": 4.1, "oxygen_bond_angstrom": 1.789, "share_of_its_oxygens_on_Si": 0.38, "share_of_its_oxygens_on_Hf": 0.27}, "V": {"effective_coordination_number": 3.7, "oxygen_bond_angstrom": 1.725, "share_of_its_oxygens_on_Si": 0.0, "share_of_its_oxygens_on_Hf": 0.38}}, "Si_O_Si_bridges": 43, "oxygens_on_one_Si": 10, "O_O_bonds": 0}, "structure_from_the_learned_potentials": {"cell_angstrom": [10.5, 10.5, 31.0], "elements": "Si Si Si O Si O Si O O O O Si Si Si Si O O Si O Si Si O O Si O Si O O Si O O Si O Si O Si Si O Si Si Si O O O O O O O O Si O O O O Si O O O O O O O O O O O O O O O O O O Hf Hf O O O O O O O O O Hf O O O O O O O O Hf O O O Hf O Hf O O Hf O Hf Hf Hf O O O Hf O O Hf Hf O O Hf O O Hf Hf O O O Hf Hf O O Hf Hf O Hf O O O O Hf Hf O O Hf O O O O O Mo O O O V O Mo Mo O O O Mo O O O O O O O O O Mo O Mo V O O O", "tags": "1011110001110111010111011010011010000100011100000101010010010000010101112111121121112221222121112212112211222222221122221121211112112121121212211111111111111111111111111111111", "positions_angstrom": [[4.457, 6.146, 10.851], [4.583, 10.281, 6.405], [4.825, 8.376, 12.941], [9.063, 2.217, 12.113], [0.887, 10.399, 13.199], [8.739, 3.845, 10.236], [7.96, 3.932, 8.791], [3.571, 0.845, 5.647], [2.392, 4.998, 7.909], [6.43, 2.23, 17.998], [5.741, 6.695, 9.989], [6.815, 4.647, 15.049], [2.43, 1.911, 6.164], [3.532, 0.523, 11.698], [5.004, 2.987, 10.774], [3.055, 0.586, 10.13], [4.439, 0.126, 8.008], [7.335, 7.684, 14.125], [9.932, 1.533, 7.664], [9.93, 3.028, 10.967], [10.338, 0.344, 10.437], [4.294, 7.001, 12.21], [4.771, 2.489, 9.186], [10.142, 7.857, 12.67], [4.609, 4.528, 11.051], [3.667, 1.329, 8.81], [3.148, 6.368, 9.97], [2.744, 3.464, 5.736], [8.448, 7.494, 6.962], [7.59, 4.229, 19.242], [9.272, 0.77, 17.015], [3.612, 7.319, 6.692], [2.285, 0.52, 12.724], [7.721, 10.218, 6.224], [0.664, 5.128, 6.044], [2.115, 6.365, 8.741], [6.062, 6.389, 8.431], [10.318, 0.082, 12.009], [2.249, 4.91, 6.285], [8.604, 1.15, 8.517], [9.87, 1.815, 6.06], [4.263, 1.976, 11.818], [0.41, 9.566, 9.591], [9.644, 7.978, 11.109], [9.361, 3.34, 5.722], [0.924, 1.578, 5.595], [7.606, 2.42, 8.332], [9.434, 7.773, 8.24], [8.337, 8.736, 5.922], [10.288, 8.019, 9.595], [4.711, 6.505, 7.571], [2.538, 3.722, 16.571], [7.852, 10.403, 7.836], [4.371, 9.68, 12.043], [9.651, 4.77, 6.466], [9.295, 4.494, 8.039], [0.747, 6.718, 9.51], [6.132, 10.405, 5.879], [3.072, 6.178, 5.636], [7.935, 4.34, 16.265], [4.128, 8.732, 6.106], [7.008, 7.414, 7.656], [8.808, 6.131, 6.132], [6.715, 4.896, 8.42], [2.352, 7.602, 7.702], [0.817, 8.796, 13.311], [8.712, 0.802, 5.48], [0.498, 4.001, 11.678], [2.51, 1.845, 7.791], [8.791, 0.59, 10.001], [6.448, 8.229, 12.887], [0.492, 6.476, 12.724], [8.643, 1.664, 25.446], [3.158, 6.918, 21.387], [5.616, 1.427, 19.883], [1.964, 6.957, 19.487], [0.812, 8.519, 17.866], [8.613, 3.415, 23.492], [5.197, 0.125, 16.259], [5.846, 8.579, 17.923], [0.959, 8.65, 25.52], [4.491, 8.661, 21.853], [9.894, 6.892, 19.93], [9.814, 5.184, 21.803], [4.768, 5.152, 23.976], [8.647, 8.656, 25.456], [8.61, 10.403, 23.5], [3.454, 8.506, 17.131], [5.888, 3.405, 23.68], [3.398, 1.656, 25.458], [8.616, 6.914, 23.49], [2.023, 1.845, 21.322], [0.643, 6.908, 23.69], [3.348, 3.441, 21.395], [7.082, 6.964, 19.869], [10.463, 3.13, 16.103], [3.399, 8.647, 25.446], [7.357, 6.905, 25.072], [6.654, 0.792, 12.964], [10.023, 5.16, 23.977], [9.684, 10.335, 19.881], [6.936, 10.35, 19.791], [7.352, 3.41, 25.072], [3.364, 6.886, 23.498], [8.427, 6.942, 21.383], [3.117, 10.36, 21.373], [10.023, 8.655, 23.989], [3.358, 10.409, 23.501], [3.359, 3.396, 23.492], [3.397, 5.143, 25.452], [10.024, 1.658, 23.984], [0.957, 1.658, 25.514], [0.954, 5.158, 25.51], [7.355, 10.407, 25.08], [5.83, 8.625, 20.115], [5.0, 3.406, 20.225], [0.636, 3.408, 23.694], [2.108, 10.403, 25.089], [6.208, 8.653, 25.504], [0.637, 10.405, 23.706], [8.5, 3.481, 21.331], [5.844, 5.339, 20.234], [6.202, 5.156, 25.501], [5.579, 4.238, 15.995], [8.644, 5.164, 25.443], [0.548, 5.203, 20.068], [0.428, 1.439, 20.14], [6.925, 8.533, 15.449], [4.494, 1.53, 21.792], [2.107, 6.9, 25.083], [0.493, 8.673, 20.106], [9.749, 8.672, 21.811], [4.767, 1.657, 23.982], [7.228, 8.686, 21.66], [6.205, 1.663, 25.505], [9.716, 1.6, 21.849], [4.434, 10.247, 19.875], [4.775, 8.651, 23.979], [8.283, 10.437, 21.346], [5.883, 10.406, 23.695], [2.079, 6.288, 16.612], [2.107, 3.404, 25.081], [5.889, 6.902, 23.681], [4.513, 5.231, 21.88], [3.988, 1.816, 18.309], [2.004, 5.181, 21.493], [0.366, 1.898, 10.229], [0.269, 4.791, 13.371], [0.434, 0.618, 14.574], [1.138, 1.792, 18.167], [10.11, 3.364, 20.006], [2.166, 7.575, 17.735], [1.935, 8.539, 21.575], [7.381, 2.286, 12.829], [9.735, 1.604, 15.631], [4.551, 6.94, 19.959], [8.88, 7.85, 13.668], [10.388, 5.754, 15.328], [2.586, 2.793, 18.044], [7.298, 5.114, 21.67], [0.298, 5.019, 17.924], [1.7, 10.326, 19.905], [1.567, 4.132, 14.298], [5.388, 5.026, 18.241], [7.262, 1.884, 21.135], [9.199, 4.203, 13.714], [4.421, 8.481, 14.51], [6.575, 2.823, 11.204], [5.252, 8.959, 16.295], [2.39, 3.911, 19.461], [6.669, 3.932, 17.646], [0.859, 4.917, 16.361], [7.002, 6.125, 14.454], [6.59, 3.647, 13.764], [8.279, 1.817, 14.651]]}, "structure_after_r2SCAN": {"cell_angstrom": [10.5, 10.5, 31.0], "elements": "Si Si Si O Si O Si O O O O Si Si Si Si O O Si O Si Si O O Si O Si O O Si O O Si O Si O Si Si O Si Si Si O O O O O O O O Si O O O O Si O O O O O O O O O O O O O O O O O O Hf Hf O O O O O O O O O Hf O O O O O O O O Hf O O O Hf O Hf O O Hf O Hf Hf Hf O O O Hf O O Hf Hf O O Hf O O Hf Hf O O O Hf Hf O O Hf Hf O Hf O O O O Hf Hf O O Hf O O O O O Mo O O O V O Mo Mo O O O Mo O O O O O O O O O Mo O Mo V O O O", "tags": "1011110001110111010111011010011010000100011100000101010010010000010101112111121121112221222121112212112211222222221122221121211112112121121212211111111111111111111111111111111", "positions_angstrom": [[4.464, 6.127, 10.842], [4.583, 10.281, 6.405], [4.863, 8.367, 12.878], [9.116, 2.209, 12.024], [1.003, 10.415, 13.182], [8.757, 3.885, 10.227], [7.96, 3.932, 8.791], [3.571, 0.845, 5.647], [2.392, 4.998, 7.909], [6.551, 2.393, 17.898], [5.737, 6.7, 9.982], [6.906, 4.684, 14.907], [2.43, 1.911, 6.164], [3.604, 0.52, 11.689], [5.061, 2.98, 10.764], [3.05, 0.611, 10.144], [4.439, 0.126, 8.008], [7.403, 7.683, 14.003], [9.932, 1.533, 7.664], [9.972, 3.061, 10.908], [10.427, 0.39, 10.362], [4.302, 6.981, 12.201], [4.771, 2.489, 9.186], [10.176, 7.938, 12.595], [4.64, 4.515, 11.042], [3.667, 1.329, 8.81], [3.145, 6.339, 9.971], [2.744, 3.464, 5.736], [8.448, 7.494, 6.962], [7.77, 4.454, 19.062], [9.364, 0.916, 17.009], [3.612, 7.319, 6.692], [2.431, 0.521, 12.796], [7.721, 10.218, 6.224], [0.664, 5.128, 6.044], [2.115, 6.365, 8.741], [6.062, 6.389, 8.431], [10.516, 0.158, 11.935], [2.249, 4.91, 6.285], [8.604, 1.15, 8.517], [9.87, 1.815, 6.06], [4.354, 1.953, 11.811], [0.474, 9.608, 9.496], [9.663, 8.109, 11.05], [9.361, 3.34, 5.722], [0.924, 1.578, 5.595], [7.606, 2.42, 8.332], [9.434, 7.773, 8.24], [8.337, 8.736, 5.922], [10.322, 8.077, 9.55], [4.711, 6.505, 7.571], [2.639, 3.873, 16.43], [7.852, 10.403, 7.836], [4.423, 9.653, 11.955], [9.651, 4.77, 6.466], [9.295, 4.494, 8.039], [0.756, 6.754, 9.507], [6.132, 10.405, 5.879], [3.072, 6.178, 5.636], [8.02, 4.272, 16.089], [4.128, 8.732, 6.106], [7.008, 7.414, 7.656], [8.808, 6.131, 6.132], [6.715, 4.896, 8.42], [2.352, 7.602, 7.702], [0.897, 8.808, 13.241], [8.712, 0.802, 5.48], [0.558, 4.02, 11.607], [2.51, 1.845, 7.791], [8.853, 0.576, 9.986], [6.481, 8.218, 12.792], [0.423, 6.507, 12.579], [8.787, 1.834, 25.334], [3.304, 7.081, 21.279], [5.763, 1.595, 19.766], [2.122, 7.093, 19.305], [0.896, 8.696, 17.753], [8.756, 3.584, 23.38], [5.356, 0.185, 16.037], [5.93, 8.733, 17.827], [1.102, 8.82, 25.408], [4.633, 8.835, 21.741], [10.054, 7.049, 19.818], [9.963, 5.352, 21.69], [4.911, 5.322, 23.864], [8.79, 8.826, 25.344], [8.754, 10.573, 23.388], [3.535, 8.629, 17.023], [6.031, 3.575, 23.568], [3.541, 1.826, 25.346], [8.759, 7.084, 23.378], [2.17, 2.017, 21.211], [0.786, 7.078, 23.578], [3.501, 3.602, 21.289], [7.225, 7.136, 19.756], [10.586, 3.184, 15.944], [3.542, 8.817, 25.334], [7.5, 7.075, 24.96], [6.748, 0.735, 12.849], [10.166, 5.33, 23.865], [9.828, 10.508, 19.769], [7.08, 10.517, 19.688], [7.495, 3.579, 24.96], [3.507, 7.055, 23.386], [8.574, 7.106, 21.264], [3.266, 10.526, 21.261], [10.167, 8.825, 23.877], [3.501, 10.579, 23.389], [3.502, 3.566, 23.38], [3.54, 5.313, 25.34], [10.167, 1.827, 23.872], [1.1, 1.828, 25.402], [1.097, 5.328, 25.398], [7.498, 10.577, 24.968], [5.973, 8.795, 20.013], [5.155, 3.56, 20.143], [0.779, 3.577, 23.582], [2.251, 10.573, 24.978], [6.351, 8.823, 25.392], [0.78, 10.575, 23.594], [8.656, 3.644, 21.239], [5.978, 5.51, 20.104], [6.346, 5.326, 25.389], [5.67, 4.576, 15.908], [8.787, 5.334, 25.331], [0.692, 5.359, 19.954], [0.58, 1.607, 20.031], [6.965, 8.433, 15.372], [4.639, 1.691, 21.682], [2.25, 7.069, 24.971], [0.627, 8.852, 19.982], [9.895, 8.845, 21.692], [4.91, 1.827, 23.87], [7.378, 8.849, 21.551], [6.348, 1.832, 25.393], [9.864, 1.764, 21.739], [4.573, 10.423, 19.761], [4.918, 8.821, 23.867], [8.432, 10.604, 21.234], [6.026, 10.576, 23.584], [2.102, 6.458, 16.41], [2.251, 3.573, 24.969], [6.032, 7.072, 23.569], [4.658, 5.399, 21.762], [4.102, 1.979, 18.174], [2.143, 5.353, 21.368], [0.398, 1.957, 10.126], [0.305, 4.838, 13.282], [0.509, 0.594, 14.563], [1.262, 1.963, 18.062], [10.26, 3.533, 19.902], [2.224, 7.718, 17.586], [2.076, 8.684, 21.432], [7.456, 2.244, 12.794], [9.828, 1.654, 15.572], [4.694, 7.112, 19.851], [8.934, 8.008, 13.604], [10.402, 5.785, 15.191], [2.709, 2.966, 17.922], [7.447, 5.267, 21.529], [0.434, 5.102, 17.789], [1.84, 10.495, 19.8], [1.666, 4.278, 14.189], [5.467, 5.129, 18.154], [7.417, 2.062, 21.007], [9.257, 4.17, 13.596], [4.467, 8.506, 14.442], [6.634, 2.84, 11.172], [5.339, 9.024, 16.183], [2.554, 4.077, 19.342], [6.799, 4.094, 17.546], [0.972, 5.032, 16.215], [7.211, 6.083, 14.185], [6.597, 3.55, 13.761], [8.368, 1.793, 14.564]]}, "run_times": ["melt and quench of 2 cells with the learned potential PET-MAD, 64 runs (175 atoms): 3,344 to 6,126 s each on 4 vCPUs (AMD EPYC, Intel Xeon).", "r²SCAN relaxation, 128 runs (175 atoms): 108 to 1,922 s each on 16 vCPUs (AMD EPYC, Intel Xeon).", "HSE06 single point, 3 runs (175 atoms): 608 to 1,364 s each on 16 vCPUs (AMD EPYC, Intel Xeon)."]}